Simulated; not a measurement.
{"formula": "NaTl3VCl6", "space_group": "R-3m", "property": "electric field gradients and quadrupole couplings", "method": {"name": "r²SCAN+U+rVV10 (U = 1 eV on V)", "program": "dft", "known_error": "In our tests on 74 crystals, none a known magnet or with a U, 83 quadrupole couplings lay typically 10% from the measured ones, but small ones can be far off, and in four salts with nearly degenerate d orbitals Fe's Mössbauer splittings were mostly 1.6 to 3 times too large."}, "notes": ["The gradients are for atoms at rest. Vzz is the tensor's principal value of largest size. A coupling is the size of eQVzz/h, for the isotope's tabulated quadrupole moment Q (Stone, IAEA, INDC(NDS)-0833, 2021).", "Spin–orbit coupling is left out, which can move the gradients at and beside Tl. In our tests it moved some heavy elements' by next to nothing, and Bi's in Bi₂Se₃ by over half.", "We haven't compared a gradient at Tl with measurement, so the known error doesn't cover it.", "The gradients are those of the magnetic state, whose order, uneven filling of the orbitals or slight distortion can give a site a gradient or an asymmetry that the structure's symmetry forbids. Where it makes a site's atoms differ, the largest is given. An NQR line leaves out the hyperfine field of that order, which would split it.", "The remaining notes are on the crystal's structure and ground state.", "In our tests on five chlorides and bromides, the gap in r²SCAN with a U was up to 1.5 eV too narrow.", "With spin–orbit coupling a gap in r²SCAN+U+rVV10 is usually too narrow, so it needn't be nearer the real one than the gap without.", "r²SCAN+U+rVV10 can choose the wrong magnetic order, or give one to a crystal that really has none."], "values": {"sites": {"Na": {"Vzz_1e21_V_per_m2": -0.45, "asymmetry": 0.0, "isotope": "23Na", "quadrupole_coupling_size_MHz": 1.12, "highest_NQR_line_MHz": 0.562}, "Tl": {"Vzz_1e21_V_per_m2": -12.0, "asymmetry": 0.42}, "V": {"Vzz_1e21_V_per_m2": -0.187, "asymmetry": 0.0, "isotope": "51V", "quadrupole_coupling_size_MHz": 0.235, "highest_NQR_line_MHz": 0.05}, "Cl": {"Vzz_1e21_V_per_m2": 2.69, "asymmetry": 0.33, "Vzz_axis": "towards a neighbouring V", "isotope": "35Cl", "quadrupole_coupling_size_MHz": 5.31, "highest_NQR_line_MHz": 2.7}}}, "structure": {"cell": {"a": 12.818, "c": 6.722}, "sites": [["Na", "3a", 0, 0, 0], ["Tl", "9e", 0.5, 0, 0], ["V", "3b", 0, 0, 0.5], ["Cl", "18h", 0.091, 0.909, 0.7241]], "relaxed_in": "r²SCAN+U+rVV10 (U = 1 eV on V)", "starting_structure": "a calculated one, made by putting other elements into a structure from the Materials Project or the Crystallography Open Database and relaxing it with the learned potential PET-OMat"}, "ground_state": {"method": "r²SCAN+U+rVV10", "program": "dft", "energy_above_hull_meV_per_atom": 68, "magnetic_order": "antiferromagnetic"}, "notes_on_the_results": {"notes": ["By Löwdin's projections, Cl's p orbital along the axis of Vzz holds 1.83 electrons, and the two across it 1.85 each on average. These counts move charge from anions to cations, so they compare only between sites with like neighbours, and to about 0.03 electron. In our tests an imbalance of under 0.2 electron followed the gradient poorly."]}, "run_times": {"this_property": ["r²SCAN+U+rVV10 single point with electric field gradients (22 atoms, 80 k-points, spin-polarised): 22 s on 16 vCPUs (Intel Xeon).", "r²SCAN+U+rVV10 single point (22 atoms, 80 k-points, spin-polarised): 44 s on 16 vCPUs (Intel Xeon).", "Together these used 18 vCPU-minutes."]}}